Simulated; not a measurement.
{"formula": "Lu6Co2Ga", "space_group": "Immm", "property": "relaxed structure and formation energy", "method": {"name": "r²SCAN", "program": "dft", "known_error": "On magnetic metals in our tests, it missed measured formation enthalpies by 0.08 eV per atom and volumes by 2% on average. Its competing phases and elements may have used any of our builds. Put on one zero, their energies agreed within 0.13 meV per atom in nine of ten, but about one magnetic run in fifty ended in another state."}, "notes": ["A learned potential took the relaxation's first steps, and DFT finished it. No distortion of lower symmetry was looked for, except any that an order of spins or orbitals brings, so the crystal may be unstable against one.", "The hull is built from a list of measured and predicted phases of these elements, in the same method. Most of those were relaxed by a learned potential and then loosely by DFT, which in a few left the potential's cell as it was.", "In our tests the cohesive energies of 22 transition metals missed by 0.4 eV per atom on average, and a compound carries its elements' errors in proportion.", "The states at the Fermi level are averaged over about 0.1 eV.", "A label such as Lu1 counts that element's sites, in the structure's order.", "The formation energy is relative to hcp Lu (ferromagnetic in r²SCAN, unlike the real metal; the moments lower that metal by about 25 meV per Lu atom), ferromagnetic fcc Co (lower in r²SCAN than its usual form) and α-Ga.", "Our list of phases has no other structure of this formula, so none was compared.", "r²SCAN puts the magnetic metals Cr, Fe and Co too low in energy beside many of their compounds, so one that has been made can seem unstable, most of all where that element is among its competing phases. In our tests, the formation energies of CoSb, Co₂P, Zr₂Co, HfCo₂, FeGe, FeSi and Cr₃Si lay about 0.1 to 0.2 eV per atom above measured ones, but those of Pt's alloys with Cr or Fe (CrPt₃, FePt, FePt₃ and Fe₃Pt) lay about as far below."], "caution": "Some of these results are doubtful; see the notes after them.", "structure": {"cell": {"a": 9.001, "b": 9.247, "c": 9.541}, "sites": [["Lu", "8l", 0, 0.302, 0.2404], ["Lu", "8m", 0.1907, 0, 0.1732], ["Lu", "8n", 0.2793, 0.3186, 0], ["Co", "4g", 0, 0.1583, 0], ["Co", "4i", 0, 0, 0.3849], ["Ga", "2b", 0, 0.5, 0.5], ["Ga", "2d", 0.5, 0, 0.5]], "relaxed_in": "r²SCAN", "before_relaxation": {"source": "a calculated one from the Open Quantum Materials Database", "space_group": "Immm", "cell": {"a": 9.027, "b": 9.225, "c": 9.635}, "sites": [["Lu", "8l", 0, 0.3004, 0.2393], ["Lu", "8m", 0.1913, 0, 0.1745], ["Lu", "8n", 0.2801, 0.3177, 0], ["Co", "4g", 0, 0.1565, 0], ["Co", "4i", 0, 0, 0.3832], ["Ga", "2b", 0, 0.5, 0.5], ["Ga", "2d", 0.5, 0, 0.5]]}}, "values": {"formation_energy_eV_per_atom": -0.261, "energy_above_hull_meV_per_atom": 14, "cohesive_energy_eV_per_atom": 4.51, "band_gap_eV": 0.0, "states_at_fermi_level_per_eV_per_atom": 0.73, "unenhanced_sommerfeld_coefficient_mJ_per_K2_per_mol_of_atoms": 1.72, "density_g_per_cm3": 10.35, "volume_Å3_per_atom": 22.06, "magnetic_order": "antiferromagnetic", "kind_of_order_is_decided_in_this_method": false, "net_moment_μB_per_formula_unit": 0.0, "dimensions_of_bonding": 3, "is_polar": false, "nearest_neighbours_Å": {"Co–Co": 2.2, "Lu–Co": 2.65, "Lu–Ga": 2.93}, "neighbours": {"Lu1": "2 Co at 2.65 and 3.11 Å, 2 Ga at 2.93 and 3.08 Å and 8 Lu at 3.34 to 3.43 Å", "Lu2": "3 Co (1 at 2.65 and 2 at 2.80 Å), 1 Ga at 3.24 Å and 10 Lu at 3.31 to 3.55 Å", "Lu3": "3 Co (2 at 2.82 and 1 at 2.92 Å), 2 Ga at 3.02 and 3.55 Å and 9 Lu at 3.36 to 3.55 Å", "Co1": "8 Lu (2 at 2.65, 4 at 2.80 and 2 at 2.92 Å), 1 Co at 2.93 Å and 1 Ga at 3.16 Å", "Co2": "1 Co at 2.20 Å and 8 Lu (2 at 2.65, 4 at 2.82 and 2 at 3.11 Å)", "Ga1": "12 Lu (4 at 3.08, 4 at 3.24 and 4 at 3.55 Å) [icosahedron]", "Ga2": "8 Lu (4 at 2.93 and 4 at 3.02 Å) and 2 Co at 3.16 Å"}, "lowest_mixture_of_other_formulas": [{"formula": "Lu8CoGa3", "space_group": "P6_3mc", "share_of_atoms": 0.444, "formation_energy_eV_per_atom": -0.445, "structure_is_by_analogy": true}, {"formula": "LuCo", "space_group": "Pm-3m", "share_of_atoms": 0.37, "formation_energy_eV_per_atom": -0.209, "structure_is_by_analogy": true}, {"formula": "Lu", "share_of_atoms": 0.185}], "energy_above_that_mixture_meV_per_atom": 14}, "notes_on_the_results": {"notes": ["The relaxed crystal is itself among the listed phases, one built by analogy with a form of Tm₆Co₂Ga.", "The magnetic order is undecided, since the lowest states are too close to rank with confidence. DFT often gives a metal weak moments that the real one lacks, so this one's may not be real."]}, "run_times": {"relaxation_and_ground_state": ["r²SCAN single point, 2 runs (18 atoms): 31 s (108 k-points, light settings) and 81 s (3×3×3 k-mesh, spin-polarised) on 4 vCPUs (Intel Xeon).", "r²SCAN single point, 8 runs (spin-polarised): from 37 s (18 atoms, 108 k-points, light settings) to 2.5 min (36 atoms, 108 k-points) on 16 vCPUs (AMD EPYC), summing to 11 min.", "r²SCAN relaxation, 2 runs (spin-polarised): 2.3 min (18 atoms, 96 k-points, 5 steps) and 8.0 min (36 atoms, 54 k-points, 4 steps) on 16 vCPUs.", "r²SCAN single point, 3 runs (spin-polarised, light settings): from 3.4 min (36 atoms, 54 k-points) to 4.7 min (36 atoms, 64 k-points) on 16 vCPUs (AMD EPYC), summing to 11 min.", "r²SCAN single point with band energies (36 atoms, 108 k-points, bands at 84 k-points, spin-polarised): 3.9 min on 16 vCPUs (AMD EPYC).", "Together these used 9.9 vCPU-hours."]}}